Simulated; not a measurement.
{"formula": "Ba3Cu2Al9", "space_group": "Immm", "property": "electric field gradients and quadrupole couplings", "method": {"name": "r²SCAN", "program": "dft", "known_error": "In our tests on 74 crystals, 83 quadrupole couplings of various elements lay typically 10% from the measured ones, and within 25% four times in five, though small ones can be far off."}, "notes": ["The gradients are for atoms at rest. Vzz is the tensor's principal value of largest size. A coupling is the size of eQVzz/h, for the isotope's tabulated quadrupole moment Q (Stone, IAEA, INDC(NDS)-0833, 2021). A site's number counts its element's sites in the structure's order."], "caution": "Some of these results are doubtful; see the notes after them.", "structure": {"cell": {"a": 4.318, "b": 12.033, "c": 12.625}, "sites": [["Ba", "2a", 0, 0, 0], ["Ba", "4i", 0, 0, 0.2916], ["Cu", "4h", 0, 0.2131, 0.5], ["Al", "2d", 0.5, 0, 0.5], ["Al", "8l", 0, 0.303, 0.1061], ["Al", "8l", 0, 0.3051, 0.3193]], "relaxed_in": "r²SCAN", "starting_structure": "a calculated one from the Alexandria database"}, "values": {"sites": {"Ba1": {"Vzz_1e21_V_per_m2": 10.1, "asymmetry": 0.74, "isotope": "137Ba", "quadrupole_coupling_size_MHz": 57.8, "highest_NQR_line_MHz": 31.4}, "Ba2": {"Vzz_1e21_V_per_m2": 10.4, "asymmetry": 0.23, "isotope": "137Ba", "quadrupole_coupling_size_MHz": 59.4, "highest_NQR_line_MHz": 30.0}, "Cu": {"Vzz_1e21_V_per_m2": 0.32, "asymmetry": 0.71, "Vzz_axis": "along b", "isotope": "63Cu", "quadrupole_coupling_size_MHz": 1.73, "highest_NQR_line_MHz": 0.933}, "Al1": {"Vzz_1e21_V_per_m2": -3.2, "asymmetry": 0.65, "isotope": "27Al", "quadrupole_coupling_size_MHz": 11.4, "highest_NQR_line_MHz": 3.18}, "Al2": {"Vzz_1e21_V_per_m2": 1.43, "asymmetry": 0.83, "isotope": "27Al", "quadrupole_coupling_size_MHz": 5.05, "highest_NQR_line_MHz": 1.37}, "Al3": {"Vzz_1e21_V_per_m2": -1.83, "asymmetry": 0.21, "isotope": "27Al", "quadrupole_coupling_size_MHz": 6.49, "highest_NQR_line_MHz": 1.93}}}, "ground_state": {"method": "r²SCAN", "program": "dft", "energy_above_hull_meV_per_atom": 96, "magnetic_order": "none"}, "notes_on_the_results": {"notes": ["At Cu, a coarser mesh of k-points changes the gradient by 19%.", "By Löwdin's projections, Cu's d orbitals hold 9.71 electrons, and dxy + dx²−y² − (dxz + dyz)/2 − dz² is −0.10, with z along the axis of Vzz. These counts move charge from anions to cations, so they compare only between sites with like neighbours, and to about 0.03 electron. A positive imbalance makes Vzz more positive, but uneven p orbitals, which aren't counted, often outweigh it.", "At Ba1, Ba2, Al1, Al2 and Al3, a coarser mesh of k-points may change the gradient by up to a quarter, or by 0.04 × 10²¹ V/m² where it is small.", "Where the asymmetry is near 1, Vzz's sign and axis say little."]}, "run_times": {"this_property": ["r²SCAN single point with electric field gradients, 2 runs (14 atoms): 18 s (288 k-points) and 20 s (576 k-points) on 16 vCPUs (Intel Xeon).", "r²SCAN single point (14 atoms, 288 k-points): 13 s on 16 vCPUs (Intel Xeon).", "Together these used 14 vCPU-minutes."]}}